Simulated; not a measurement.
{"step": "Si–Si + H₂O → Si–OH + H–Si", "site": "a vacancy of O", "place": "5.7 Å into the amorphous SiO₂ from interface 1, strained Si₀.₇₅Ge₀.₂₅(001) under SiO₂", "stack": "SiO₂ on strained Si₀.₇₅Ge₀.₂₅(001)", "series": ["the reactions of one O vacancy (at O153, a vacancy of O) in a stack of SiO₂ on strained Si₀.₇₅Ge₀.₂₅(001), by the reagent", "the step Si–Si + H₂O → Si–OH + H–Si, at the O vacancy of amorphous SiO₂ in a stack of SiO₂ on strained Si₀.₇₅Ge₀.₂₅(001), by its depth at interface 1, strained Si₀.₇₅Ge₀.₂₅(001) under SiO₂", "Si–Si + H₂O → Si–OH + H–Si, at the vacancy that O153 leaves in a stack of SiO₂ on Si(001) (model 3), and in stacks of the same bonding, by the channel's share of Ge"], "model": "The clean cell has 208 atoms and is 10.9 × 10.9 Å in the plane. It repeats 18 Å of Si₀.₇₅Ge₀.₂₅ and 12 Å of amorphous SiO₂, with no vacuum. In the plane the Si₀.₇₅Ge₀.₂₅ has r²SCAN's lattice constant of Si (a = 5.444 Å). The alloy is ordered, but its atoms that bond to the film's anions are all Si, and so are those that bear H. Its band edges are those of a 16-atom cell of another order, which in r²SCAN lay within 0.06 eV (about 10% of the gap) of the mean of six random 64-atom ones. The film is one small, fully bonded network of about 2.2 g/cm³, which stands in for the glass. The channel's atoms with one, two and three bonds to O number 2, 5 and 2 at interface 1, and 2, 5 and 0 at interface 2. The cell has the bonds of a model of SiO₂ on Si(001). That is one of 48 networks that were annealed by switching bonds under a model of springs, with six H atoms on chosen sorts of site. The learned potential PET-MAD relaxed the lowest, and r²SCAN chose among eight for a low energy, a clean gap, a small field in the channel and a usual density. The cell was aged until 47 anneals and pushes with PET-MAD proposed nothing that r²SCAN put 0.01 eV lower. r²SCAN then relaxed its atoms and its period. A real interface has many local structures, and this is only one. The disorder of so small a cell leaves a built-in field of about 0.5 V/nm in the film, in HSE06, which shifts its levels with depth. The alloy's order has two planes of pure Si and two of half Ge in turn, which a trend with depth will follow. The three planes beside interface 2 have no Ge.", "method": "Plane-wave PAW DFT in our DFT code, with waves that fade out about a cutoff of 510 eV and end at 561, the one k-point (¼, ¼, ¼) and 0.01 eV of Gaussian smearing. A model of springs sketched routes for this step, with its possible partners and the sides from which they meet. A learned potential followed those, and proposed 4 routes. The meta-GGA r²SCAN took a single point at each one's top, and relaxed the ends of each, with all atoms free in a fixed lattice. It ran a climbing-image nudged elastic band of five inner images on 3 of them, and the one with about the lowest top is given, with a preference for the named bonds and for low ends. The screened hybrid HSE06 then relaxed that route's ends and band again. The values in the double range-separated hybrid HISS are single points on HSE06's structures. The values in r²SCAN+rVV10 and the GGA RPBE are single points on r²SCAN's structures. The periodic images of each stage's fitted dipole are removed by this study's own model of layered dielectrics. Every functional's start, top and end were solved with a search for lower electronic states. This is one step at one site of one model, and another mechanism can be lower. The energies have no vibrations, tunnelling or temperature.", "known_errors": "Against 10 measured activation energies of H₂'s reaction with dangling bonds and of the H's loss, with zero-point terms, HSE06 was 0.35 eV off on average (16% of their size). That missed our marks, but beat predicting no change between like cases. The others' mean misses were: HISS 0.36 eV (17%), r²SCAN 0.39 eV (18%). At the Si and Ge of a channel, its barriers counted from H₂ in the gas were on average 0.33 eV too low (21%), and its energies to free an H atom 0.48 eV too high (18%). Some of the measured barriers count from H₂ dissolved in the oxide, which could move that first error by 0.1 eV (6%) either way. Those are all in Si, SiGe, SiC or SiO₂, and no other material's, passivant's or step's energy was checked. In 162 cases drawn at random, a wider search from another seed found a top over 0.1 eV lower in r²SCAN for 11, by up to 1.05 eV (65% of its barrier). In 124 cases, VASP's r²SCAN barrier on the same structures differed by 0.01 eV on average (0.9%). A site alone was relaxed once from the clean stack's structure, with no search for lower forms. ", "conventions": "The reaction energy is the end's less the start's. Each is this route's own local minimum, with the reactants or the products side by side, and their lowest form can lie well under it. Atoms keep their numbers in the clean stack, but for added ones and the site's own H, which follow those, and z runs across the layers. Each near atom is given in one periodic image, so a bond may cross the cell's edge. An IAO charge is an atom's charge in our DFT code's intrinsic atomic orbitals.", "bonds_in_HSE06": {"broken": ["Si118–Si137", "O209–H211"], "formed": ["Si118–H211", "Si137–O209"]}, "barrier_eV": {"HSE06": 1.35, "HISS": 1.19, "r²SCAN": 1.41, "r²SCAN+rVV10": 1.41, "RPBE": 2.07}, "reverse_barrier_eV": {"HSE06": 3.11, "HISS": 3.4, "r²SCAN": 3.16, "r²SCAN+rVV10": 3.11, "RPBE": 2.88}, "reaction_energy_eV": {"HSE06": -1.77, "HISS": -2.2, "r²SCAN": -1.75, "r²SCAN+rVV10": -1.7, "RPBE": -0.81}, "eV over the neutral site alone and H₂O in the gas": {"start": {"HSE06": -0.17, "HISS": -0.23, "r²SCAN": -0.37, "r²SCAN+rVV10": -0.56, "RPBE": 0.13}, "top": {"HSE06": 1.17, "HISS": 0.96, "r²SCAN": 1.04, "r²SCAN+rVV10": 0.85, "RPBE": 2.2}, "end": {"HSE06": -1.94, "HISS": -2.43, "r²SCAN": -2.12, "r²SCAN+rVV10": -2.26, "RPBE": -0.68}}, "agreement_of_the_functionals": {"spread_of_the_barrier": "0.88 eV, or 65% of HSE06's barrier", "all_give_the_reaction_energy_one_sign": true}, "paths": {"HSE06": {"distance_along_it_angstrom": [0.0, 1.48, 3.25, 4.94, 6.66, 8.7, 9.77], "uncorrected_energy_eV": [0.0, 0.06, 0.35, 0.88, 1.37, -1.71, -1.77], "lengths_angstrom": {"Si118–Si137": [2.51, 2.51, 2.56, 2.76, 3.58, 3.92, 3.97], "Si118–H211": [3.76, 3.23, 2.61, 2.31, 2.06, 1.45, 1.45], "Si137–O209": [2.73, 2.7, 2.27, 1.84, 1.73, 1.62, 1.61], "O209–H211": [0.96, 0.96, 0.96, 1.0, 1.01, 2.31, 2.3]}}, "r²SCAN": {"distance_along_it_angstrom": [0.0, 1.63, 4.47, 6.79, 9.08, 11.17, 12.21], "uncorrected_energy_eV": [0.0, 0.18, 0.08, 0.67, 1.43, -1.69, -1.75], "lengths_angstrom": {"Si118–Si137": [2.5, 2.51, 2.5, 2.65, 3.55, 3.89, 3.93], "Si118–H211": [3.76, 3.41, 3.11, 2.41, 2.06, 1.46, 1.45], "Si137–O209": [2.74, 3.17, 2.67, 2.0, 1.73, 1.62, 1.62], "O209–H211": [0.96, 0.96, 0.96, 0.98, 1.02, 2.33, 2.32]}}}, "hydrogen's_vibrations_in_r²SCAN": {"moving_atoms_with_all_others_held": ["H211"], "harmonic_modes_per_cm": {"start": [231, 1111, 3721], "top": [526, 879, 2659], "end": [801, 978, 2332]}, "note": "The top's unstable mode needs atoms that are held here, so it isn't among these, and the top's zero-point term keeps a mode too many.", "zero_point_energy_to_add_eV": {"barrier": {"H": -0.062, "D": -0.044}, "reverse_barrier": {"H": -0.003, "D": -0.002}, "reaction_energy": {"H": -0.059, "D": -0.042}}}, "rates": {"about": "Estimates as (kT/h) exp(−barrier/kT), with any zero-point term above, and with no entropy or tunnelling. They are for atoms that already lie as at that end, so the supply of a reactant isn't in them. A barrier under 0.15 eV has none, nor has a path with no top between its ends, or an end that is held or that lies over a dip. The isotope ratio is from the harmonic partition functions of the modes above. An error of 0.1 eV is a factor of 18 at 125 °C, and of 6 at 400 °C.", "forward at 125 °C": {"log10_per_second": {"HSE06": -3.4, "HISS": -1.4, "r²SCAN": -4.1, "r²SCAN+rVV10": -4.1, "RPBE": -12.5}, "spread_in_decades": 11.1, "rate_over_that_with_D_for_every_moving_H": 1.8}, "forward at 400 °C": {"log10_per_second": {"HSE06": 3.5, "HISS": 4.7, "r²SCAN": 3.1, "r²SCAN+rVV10": 3.1, "RPBE": -1.9}, "spread_in_decades": 6.6, "rate_over_that_with_D_for_every_moving_H": 1.4}, "reverse at 125 °C": {"log10_per_second": {"HSE06": -26.4, "HISS": -30.1, "r²SCAN": -27.0, "r²SCAN+rVV10": -26.4, "RPBE": -23.5}, "spread_in_decades": 6.6, "rate_over_that_with_D_for_every_moving_H": 1.0}, "reverse at 400 °C": {"log10_per_second": {"HSE06": -10.1, "HISS": -12.3, "r²SCAN": -10.5, "r²SCAN+rVV10": -10.1, "RPBE": -8.4}, "spread_in_decades": 3.9, "rate_over_that_with_D_for_every_moving_H": 1.0}}, "electrons_in_HSE06": {"gap of Si₀.₇₅Ge₀.₂₅, eV": 0.91, "start": {"iao_charges": {"O209": -0.77, "H210": 0.4, "H211": 0.41, "Si118": 1.41, "Si137": 1.39}, "localised orbitals over the valence edge of Si₀.₇₅Ge₀.₂₅": [{"eV": -3.29, "spin": "both", "filling": 1.0, "largest_shares": {"Si118": 0.17, "Si137": 0.16, "O193": 0.07, "O198": 0.06}}]}, "top": {"iao_charges": {"O209": -0.65, "H210": 0.43, "H211": 0.38, "Si118": 0.9, "Si137": 1.82}, "localised orbitals over the valence edge of Si₀.₇₅Ge₀.₂₅": [{"eV": -0.31, "spin": "both", "filling": 1.0, "largest_shares": {"Si118": 0.5, "H211": 0.13, "O159": 0.08}}]}, "end": {"iao_charges": {"O209": -0.85, "H210": 0.4, "H211": -0.18, "Si118": 1.58, "Si137": 1.83}}}, "ends_in_HSE06": {"start": [{"atom": "O209", "bonds_angstrom": {"H211": 0.959, "H210": 0.962}, "bond_angles_degrees": [105.7]}, {"atom": "H210", "bonds_angstrom": {"O209": 0.962}}, {"atom": "H211", "bonds_angstrom": {"O209": 0.959}}, {"atom": "Si118", "bonds_angstrom": {"O176": 1.615, "O194": 1.644, "O159": 1.66, "Si137": 2.508}, "bond_angles_degrees": [104.0, 106.1, 106.6, 109.0, 109.3, 121.4]}, {"atom": "Si137", "bonds_angstrom": {"O193": 1.642, "O198": 1.648, "O201": 1.653, "Si118": 2.508}, "bond_angles_degrees": [99.5, 104.1, 106.5, 111.1, 111.6, 123.2]}], "end": [{"atom": "O209", "bonds_angstrom": {"H210": 0.962, "Si137": 1.614}, "bond_angles_degrees": [118.4]}, {"atom": "H210", "bonds_angstrom": {"O209": 0.962}}, {"atom": "H211", "bonds_angstrom": {"Si118": 1.453}}, {"atom": "Si118", "bonds_angstrom": {"H211": 1.453, "O176": 1.608, "O194": 1.627, "O159": 1.64}, "bond_angles_degrees": [103.3, 107.4, 107.7, 108.0, 115.2, 115.6]}, {"atom": "Si137", "bonds_angstrom": {"O201": 1.607, "O209": 1.614, "O193": 1.618, "O198": 1.624}, "bond_angles_degrees": [102.3, 105.8, 105.8, 110.2, 116.0, 117.0]}]}, "near_atoms_in_HSE06_angstrom": {"start": {"H211": [0.63, -3.06, -0.47], "O209": [0.81, -2.13, -0.34], "H210": [1.61, -1.94, -0.84], "O176": [1.01, 0.52, 1.08], "Si118": [-0.43, -0.06, 1.54], "Si137": [-1.64, -0.94, -0.47], "O179": [0.5, 2.66, -1.3], "Si121": [2.56, 0.9, 1.03], "O193": [-1.9, -2.52, -0.13], "O194": [-0.19, -1.34, 2.54], "O198": [-3.13, -0.24, -0.61], "O204": [2.26, 1.11, -2.45], "O201": [-1.1, -0.73, -2.02], "O145": [2.77, 2.08, -0.06], "Si134": [2.1, 2.39, -1.48], "O147": [3.39, -0.38, 0.51], "O159": [-1.07, 1.14, 2.48], "O191": [0.77, -0.67, -3.8], "Si122": [-0.24, 4.09, -1.27], "Si125": [-0.82, -1.06, -3.6], "Si140": [-2.04, 2.37, 2.94], "Si132": [-2.68, -3.62, 0.77], "O166": [3.66, -2.08, -1.49], "Si126": [4.43, -1.0, -0.54], "Si117": [-4.11, 0.6, -1.58], "O149": [-0.11, 4.76, 0.18], "Si116": [0.07, -1.93, 4.02], "O143": [-3.52, 1.7, 2.86], "O182": [-1.68, -4.58, 1.59], "O164": [-4.86, -0.58, 2.45], "O146": [1.31, -1.12, 4.73], "O173": [0.52, 5.06, -2.35], "O188": [-2.96, -4.0, -2.48], "Si124": [3.87, -3.71, -1.34], "O114": [3.57, -4.25, 0.14], "O177": [2.74, -4.42, -2.25]}, "top, those over 0.1 Å from the start": {"H211": [0.0, 0.0, 0.0], "O209": [-0.27, -0.42, -0.88], "H210": [0.31, -0.27, -1.65], "O176": [1.06, 0.56, 1.31], "Si118": [-0.46, 0.12, 2.0], "Si137": [-1.84, -1.13, -1.05], "O193": [-1.84, -2.51, -0.25], "O194": [0.02, -1.24, 2.87], "O198": [-3.13, -0.22, -0.83], "O204": [2.05, 0.93, -2.47], "O201": [-1.71, -1.22, -2.65], "O145": [2.77, 1.95, -0.13], "Si134": [2.05, 2.27, -1.52], "O159": [-0.68, 1.38, 3.12], "O191": [0.55, -0.75, -3.84], "Si125": [-0.99, -1.29, -4.1], "Si140": [-1.85, 2.47, 3.19], "Si132": [-2.6, -3.62, 0.71], "O166": [3.7, -2.16, -1.42], "Si117": [-4.23, 0.63, -1.69], "O149": [-0.07, 4.66, 0.22], "Si116": [0.14, -1.92, 4.3], "O143": [-3.27, 1.71, 2.93], "O182": [-1.58, -4.55, 1.51], "O164": [-4.67, -0.55, 2.49], "O146": [1.28, -1.09, 5.14], "O188": [-2.91, -3.96, -2.61], "Si124": [3.94, -3.78, -1.3], "O114": [3.77, -4.34, 0.2], "O177": [2.83, -4.57, -2.15]}, "end, those over 0.1 Å from the start": {"H211": [-1.39, 0.26, 1.38], "O209": [-0.46, -0.38, -0.62], "H210": [-0.29, 0.52, -0.92], "O176": [1.16, 0.7, 1.5], "Si118": [-0.21, 0.3, 2.23], "Si137": [-1.81, -1.11, -1.11], "O179": [0.46, 2.5, -1.33], "Si121": [2.69, 0.94, 1.09], "O193": [-1.86, -2.52, -0.32], "O194": [-0.02, -1.18, 2.88], "O198": [-3.19, -0.29, -0.89], "O204": [2.1, 0.92, -2.53], "O201": [-1.7, -1.18, -2.72], "O145": [2.76, 1.95, -0.16], "Si134": [2.05, 2.22, -1.57], "O159": [-0.56, 1.49, 3.31], "O191": [0.59, -0.79, -3.97], "Si122": [-0.25, 3.96, -1.27], "Si125": [-0.96, -1.3, -4.14], "Si140": [-1.8, 2.53, 3.26], "Si132": [-2.59, -3.61, 0.64], "O166": [3.68, -2.2, -1.39], "Si117": [-4.27, 0.58, -1.73], "O149": [-0.06, 4.58, 0.2], "Si116": [0.14, -1.92, 4.3], "O143": [-3.16, 1.69, 2.94], "O182": [-1.57, -4.57, 1.43], "O164": [-4.6, -0.54, 2.49], "O146": [1.28, -1.07, 5.1], "O173": [0.52, 4.92, -2.34], "O188": [-2.93, -3.98, -2.64], "Si124": [3.92, -3.81, -1.29], "O114": [3.81, -4.38, 0.21], "O177": [2.78, -4.6, -2.1]}}, "other_routes_in_r²SCAN": ["Its top lies 0.09 eV over the given one's.", "Its top lies 0.21 eV over the given one's."], "run_times": ["r²SCAN relaxation in our DFT code (208 atoms): 37 s on 16 vCPUs (AMD EPYC).", "r²SCAN single point with a search for lower states in our DFT code, 5 runs (207 to 210 atoms): 97 to 303 s each on 16 vCPUs (AMD EPYC, Intel Xeon).", "sketches of the reaction's routes from a model of springs, 2 runs: 5 to 6 s each on 2 vCPUs (AMD EPYC, Intel Xeon).", "searches for saddles and their ends with a learned potential, and not DFT, 2 runs (210 atoms): 116 to 180 s each on one shared H100.", "r²SCAN single point in our DFT code, 19 runs (210 atoms): 23 to 103 s each on 16 vCPUs (AMD EPYC, AMD EPYC 9755, Intel Xeon).", "r²SCAN relaxation of a reaction's end in our DFT code, 31 runs (207 to 210 atoms): 66 to 438 s each on 16 vCPUs (AMD EPYC, Intel Xeon, Intel Xeon 6975P-C).", "r²SCAN elastic band in our DFT code, 9 runs (210 atoms): 739 to 1,962 s each on 16 vCPUs (AMD EPYC, Intel Xeon).", "HSE06 relaxation in our DFT code (208 atoms): 221 s on 16 vCPUs (AMD EPYC).", "HSE06 single point with a search for lower states in our DFT code, 5 runs (207 to 210 atoms): 29 to 34 s each on one H100.", "HSE06 relaxation of a reaction's end in our DFT code, 2 runs (210 atoms): 391 to 1,095 s each on 16 vCPUs (Intel Xeon, Intel Xeon 6975P-C).", "HSE06 elastic band in our DFT code (210 atoms): 2,711 s on 32 vCPUs (Intel Xeon).", "HSE06 relaxation of a reaction's end in our DFT code (207 atoms): 15 s on one H100.", "HISS single point with a search for lower states in our DFT code, 4 runs (207 to 210 atoms): 44 to 46 s each on one H100.", "HISS single point with a search for lower states in our DFT code (208 atoms): 58 s on one H200.", "RPBE single point with a search for lower states in our DFT code, 5 runs (207 to 210 atoms): 51 to 121 s each on 16 vCPUs (AMD EPYC, Intel Xeon).", "r²SCAN+rVV10 single point with a search for lower states in our DFT code, 5 runs (207 to 210 atoms): 75 to 400 s each on 16 vCPUs (AMD EPYC, Intel Xeon, Intel Xeon 6975P-C).", "r²SCAN displacements of hydrogen in our DFT code, 3 runs (210 atoms): 131 to 221 s each on 16 vCPUs (AMD EPYC, Intel Xeon).", "search of the reaction's routes with the learned potential PET-MAD (210 atoms): 2,841 s on 16 vCPUs (AMD EPYC)."]}